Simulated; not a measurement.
{"capacitor": "A film of polar (Pca2₁) HfO₂ (001), 8 cation planes thick, at the polar bulk's lattice, between Mo-ended MoN(0001) electrodes", "model": "It's a periodic stack at 0 K, which starts as one domain with abrupt, coherent interfaces, though the search may move their outermost anions. One slab of the electrode joins the film's top to the next image's bottom, which shorts the capacitor. The cell's area is 78.5 Å², each plane has 6 of the film's cations, and the electrodes are strained onto it. Unless a change is named, the film starts stoichiometric, with each face ending in half of a plane of O, one for each outermost cation. Polarisation is counted from the cubic fluorite's, with every O kept between its two planes of cations.", "method": "Plane-wave PAW DFT in VASP 6.6.1 at 520 eV, with 2 irreducible k-points, Gaussian smearing of 0.15 eV and no spin. For each face the learned potential PET-MAD proposed structures, from a basin-hopping search of the registry and the outermost atoms' places, at one orientation of the electrode. Where it found several low ones, they were ranked by three DFT steps each, in a film of 6 cation planes whose middle was held as in the bulk. The whole stack's atoms and its third cell vector were then relaxed in r²SCAN+rVV10, with PET-MAD proposing the steps. Every other method is a single point on that structure. A barrier is the distance from the Fermi level to the film's band edge, extrapolated to its outermost cations along the straight line of the electrostatic potential at its middle's atoms, whose slope is the field. In a polar (001) fluorite that line is fitted with a tail from each face, which falls to 31% a plane, so its field is the one that the middle would have without the faces' distortions. r²SCAN+rVV10's edges are those of a crystal that repeats the film's middle, on a Γ-centred mesh and without spin–orbit coupling. Each other method's edges are those, moved by its difference from r²SCAN+rVV10 in the bulk. r²SCAN+rVV10, PBEsol, LDA and RPBE, whose gaps are too small, are each self-consistent in the whole stack, as is TASK, whose gap is wider. The values with HSE06's edges keep r²SCAN+rVV10's potential and Fermi level in the stack. The polarisation is the Berry phase of the crystal that repeats the middle, and the displacement field adds the electrons' response to the film's field, by PBEsol's optical permittivity. A layer's offset is null where it lacks a fifth or more of the bulk's anions. A contact is a pair within 1.2 times the sum of its covalent radii, and isn't a bond where anions lie between two metals.", "known_errors": "These ideal interfaces miss our marks against measured ones, which are rough, oxidised and full of defects. Our 52 barriers with HSE06's edges are a mean of 0.6 eV (28%) off, counting three that we couldn't calculate as wholly wrong, and their changes between electrodes 0.47 eV (94%), with 71% of signs right. In GaN the Fermi level always came out too near the valence band, by up to 1.2 eV. In our own tests, HSE06 in the whole stack differed from its edges alone by a mean of 0.15 eV, and by up to 0.7 (25%). An electrode twice as thick moved two stacks' barriers by up to 0.07 eV (3%), and Quantum ESPRESSO matched VASP's PBEsol barriers to a mean of 0.01 eV (under 1%). The barriers' changes on switching also miss our mark. Eight are a mean of 0.7 eV (130%) from measured ones, which is worse than guessing no change. SrRuO₃'s screening length on BaTiO₃ is 2.1 and 3.4 times two measured ones. An electrode twice as thick moved two stacks' changes by 0.05 eV (14 and 10%). Faces of nearly the same energy can have very different barriers, and the search can miss a lower one. Between HfO₂, Hf₀.₅Zr₀.₅O₂ and ZrO₂ on one electrode, beyond the usual shift between those films, 30% of the barriers differed by over 0.25 eV (14% of their mean), and the worst by 2.5 eV, which can reverse the change on switching. So such a difference may come from the face that was found, and not from the film or electrode.", "numerical_checks": "The relaxation took 13 DFT points, and left a largest force of 0.016 eV/Å. With the faces' tails fitted, r²SCAN+rVV10's voltage across the film, as the top's barrier less the bottom's, is 0.63 V, where a plain line gives 0.43. A single point with spin ended with moments of up to 0.66 µB, on Mo, and an energy 0.029 eV a cell lower. A finer k-mesh moves PBEsol's barriers by up to 0.004 eV (0.1% of its gap), and the voltage across the film from 0.621 to 0.626 V (by 1%). Spin moves r²SCAN+rVV10's barriers by up to 0.023 eV (0.5% of its gap), and the voltage across the film from 0.632 to 0.663 V (by 5%).", "doubts": ["The electrode is strained by up to 5.7%."], "the_film's_bulk": {"lattice": "stress-free", "atoms_in_its_cell": 12, "that_cell's_r²SCAN+rVV10_edges_A": [5.221, 5.012, 5.035], "angles_deg": [90.0, 90.0, 90.0], "gaps_eV": {"r²SCAN+rVV10": 4.95, "PBEsol": 4.36, "LDA": 4.28, "RPBE": 4.54, "TASK": 5.82, "HSE06": 6.12}, "the_polar_phase's_r²SCAN+rVV10_polarisation_across_the_film_uC_per_cm2": 54.8, "its_PBEsol_optical_permittivity": 5.0}, "the_electrodes": {"crystal": "NiAs-type MoN", "face": "Mo-ended MoN(0001)", "r²SCAN+rVV10_bulk_a_b_c_A": [2.852, 2.852, 5.681], "principal_strains_to_fit_the_film_percent": [5.7, 5.4], "atomic_planes": 9, "atoms_in_its_first_plane": {"Mo": 10}}, "on_switching": {"about": "The downward state is the upward one inverted. Each polarity has its own lowest interfaces, so these include any change in their bonding or registry, which a real electrode may not follow. The effective screening length is ε₀ times the barrier's change over the displacement field's, and is negative where that bonding outweighs the imperfect screening.", "either_electrode": {"electron_barrier_with_the_polarisation_pointing_away_less_towards_it_eV": {"r²SCAN+rVV10": -0.63, "PBEsol": -0.62, "LDA": -0.62, "RPBE": -0.63, "TASK": -0.69, "the_methods_agree_in_sign": "yes", "PBEsol_on_a_finer_k-mesh": -0.63, "r²SCAN+rVV10_with_spin": -0.66}, "r²SCAN+rVV10_effective_screening_length_A": -0.046}}, "polarised_upwards": {"outcome": "It stays polar, with 108% of the bulk's polarisation across its middle.", "between_the_outermost_cation_planes_A": 17.54, "barriers_at_the_bottom_and_top_eV": {"HSE06's edges on r²SCAN+rVV10's line-up": {"for_electrons": [2.09, 2.72], "for_holes": [4.08, 3.45]}, "r²SCAN+rVV10": {"for_electrons": [1.66, 2.29], "for_holes": [3.33, 2.7]}, "PBEsol": {"for_electrons": [1.4, 2.02], "for_holes": [3.01, 2.39]}, "LDA": {"for_electrons": [1.32, 1.94], "for_holes": [3.01, 2.39]}, "RPBE": {"for_electrons": [1.52, 2.15], "for_holes": [3.07, 2.44]}, "TASK": {"for_electrons": [2.11, 2.79], "for_holes": [3.76, 3.07]}, "PBEsol_on_a_finer_k-mesh": {"for_electrons": [1.4, 2.02], "for_holes": [3.02, 2.39]}, "r²SCAN+rVV10_with_spin": {"for_electrons": [1.64, 2.3], "for_holes": [3.36, 2.69]}}, "upward_field_in_the_film_MV_per_cm": {"r²SCAN+rVV10": 3.6, "PBEsol": 3.5, "LDA": 3.5, "RPBE": 3.6, "TASK": 3.9}, "r²SCAN+rVV10_in_the_middle": {"upward_polarisation_of_its_structure_at_no_field_uC_per_cm2": 59.4, "upward_displacement_field_uC_per_cm2": 61.0, "strain_across_the_film_percent": -0.2}, "r²SCAN+rVV10_cation_planes_from_the_bottom": {"height_A": [0.0, 2.49, 5.01, 7.52, 10.04, 12.55, 15.04, 17.54], "cations'_offset_above_their_layer's_anions_A": [null, 0.29, 0.31, 0.31, 0.31, 0.32, 0.32, null], "that_offset_in_the_bulk_A": [0.29, 0.29, 0.29, 0.29, 0.29, 0.29, 0.29, 0.29], "states_at_the_Fermi_level_per_eV_and_cation": [0.094, 0.0062, 0.0003, 2.4e-05, 2.9e-05, 0.00041, 0.0046, 0.11], "cations'_mean_Bader_charge_e": [2.4, 2.65, 2.65, 2.65, 2.65, 2.66, 2.65, 2.25]}, "r²SCAN+rVV10_interfaces": {"bottom": {"outermost_cations_to_the_electrode's_first_plane_A": 2.72, "that_plane's_buckling_A": 0.26, "outermost_non-metals'_heights_beyond_those_cations_A": {"O": [1.33, 1.37, 1.38, 1.47, 1.7, 1.75]}, "contacts_from_the_film_to_the_electrode": [{"pair": "O–Mo", "per_nm2": 22.9, "shortest_and_mean_A": [2.11, 2.21]}, {"pair": "Hf–Mo", "per_nm2": 24.2, "shortest_and_mean_A": [2.91, 3.32]}], "Bader_charge_of_the_electrode's_nearer_half_e_per_nm2": 3.61, "outermost_non-metals'_mean_Bader_charges_e": {"O": -1.25}, "search": "PET-MAD relaxed 192 structures, and DFT tried 4. In J/m² over the chosen one they had 0.00, 0.10, 0.11, 0.09 in r²SCAN+rVV10, roughly, and 0.00, 0.11, 0.14, 0.15 on PET-MAD."}, "top": {"outermost_cations_to_the_electrode's_first_plane_A": 2.52, "that_plane's_buckling_A": 0.21, "outermost_non-metals'_heights_beyond_those_cations_A": {"O": [0.28, 0.28, 0.46, 0.47, 0.8, 0.88]}, "contacts_from_the_film_to_the_electrode": [{"pair": "O–Mo", "per_nm2": 10.2, "shortest_and_mean_A": [2.08, 2.17]}, {"pair": "Hf–Mo", "per_nm2": 26.7, "shortest_and_mean_A": [2.77, 3.21]}], "Bader_charge_of_the_electrode's_nearer_half_e_per_nm2": 0.15, "outermost_non-metals'_mean_Bader_charges_e": {"O": -1.25}, "search": "PET-MAD relaxed 192 structures, and DFT tried 4. In J/m² over the chosen one they had 0.00, 0.07, 0.20, 0.60 in r²SCAN+rVV10, roughly, and 0.00, 0.09, 0.13, 0.13 on PET-MAD."}}, "r²SCAN+rVV10_structure": {"formula": "O96Hf48Mo50N40", "cell_A": [[5.221, 0.0, 0.0], [0.0, 15.035, 0.0], [-2.539, 1.808, 33.61]], "only_these_atoms_are_printed": "those from 0.7 Å inside the outermost cations' planes to 3.7 Å outside", "atoms_x_y_z_A": "Mo 4.37 10.07 -2.84; Mo 1.44 2.46 -2.81; Mo 4.43 13.25 -2.81; Mo 4.40 0.95 -2.80; Mo 4.49 4.20 -2.74; Mo 1.33 11.55 -2.74; Mo 1.45 14.79 -2.68; Mo 1.54 5.71 -2.62; Mo 1.51 8.71 -2.61; Mo 4.46 7.20 -2.58; O 3.27 11.75 -1.75; O 3.39 2.55 -1.70; O 3.40 14.52 -1.47; O 3.45 8.82 -1.38; O 0.93 3.92 -1.37; O 0.81 13.24 -1.33; Hf 2.40 7.50 -0.06; Hf 5.02 14.88 -0.04; Hf 5.05 9.78 -0.03; Hf 2.42 12.43 0.01; Hf 2.40 2.48 0.06; Hf 5.04 4.99 0.06; O 0.69 1.50 0.68; O 0.73 11.46 0.70; Hf 0.23 2.53 17.47; Hf 2.82 4.81 17.49; Hf 2.67 9.91 17.52; Hf 0.05 12.48 17.53; Hf 2.81 14.76 17.60; Hf 0.19 7.61 17.60; O 1.94 11.78 17.81; O 4.55 10.61 17.82; O 1.62 6.27 17.99; O 4.19 1.11 18.01; O 4.27 6.03 18.33; O 1.60 1.28 18.41; Mo 4.39 10.48 19.93; Mo 1.83 11.93 19.93; Mo 1.79 2.85 19.98; Mo 4.25 4.55 20.01; Mo 4.17 1.38 20.06; Mo 1.68 6.04 20.06; Mo 4.16 7.43 20.12; Mo 4.29 13.48 20.13; Mo 1.71 14.94 20.14; Mo 1.77 8.87 20.14; N 0.86 4.44 21.22"}}, "run_times": ["r²SCAN+rVV10 relaxation of the film's bulk crystal in VASP (12 atoms): 678 s on 32 vCPUs (AMD EPYC).", "r²SCAN+rVV10, PBEsol, LDA, RPBE, TASK band edges of the film's bulk crystal in VASP (12 atoms): 100 s on 32 vCPUs (AMD EPYC).", "HSE06 band edges of the film's bulk crystal in VASP (12 atoms): 1,671 s on 32 vCPUs (AMD EPYC).", "r²SCAN+rVV10 Berry phases and PBEsol optical permittivity of the film's bulk crystal in VASP (12 atoms): 1,045 s on 32 vCPUs (AMD EPYC).", "r²SCAN+rVV10 relaxation of an electrode's bulk crystal in VASP (4 atoms): 337 s on 16 vCPUs (Intel Xeon).", "search for an interface's structure with the learned potential PET-MAD, 2 runs (162 atoms): 963 to 1,309 s each on 32 vCPUs (AMD EPYC).", "first relaxation of a capacitor with the learned potential PET-MAD, 8 runs (198 to 234 atoms): 31 to 68 s each on 8 vCPUs (AMD EPYC).", "r²SCAN+rVV10 relaxation of a capacitor in VASP, with steps from PET-MAD, 9 runs (198 to 234 atoms): 1,937 to 8,551 s each on 32 vCPUs (AMD EPYC, Intel Xeon).", "r²SCAN+rVV10 single point of a capacitor in VASP, with Bader charges by critic2 (234 atoms): 2,108 s on 32 vCPUs (AMD EPYC).", "PBEsol, LDA, RPBE single points of a capacitor in VASP (234 atoms): 2,485 s on 32 vCPUs (AMD EPYC).", "PBEsol single point of a capacitor in VASP (234 atoms): 1,811 s on 32 vCPUs (AMD EPYC).", "r²SCAN+rVV10 single point of a capacitor with spin in VASP (234 atoms): 3,008 s on 32 vCPUs (AMD EPYC).", "TASK single point of a capacitor in VASP (234 atoms): 2,172 s on 32 vCPUs (AMD EPYC).", "r²SCAN+rVV10 band edges and Berry phase of a crystal that repeats the film's middle in VASP (12 atoms): 88 s on 32 vCPUs (AMD EPYC)."]}